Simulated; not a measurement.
{"formula": "TiTaSn", "space_group": "I4/mmm", "property": "orbital make-up of the electronic states", "method": {"name": "r²SCAN, with Löwdin's projections of the states", "program": "our DFT code", "known_error": "In our tests on 61 crystals, our DFT code and VASP agreed within 0.05 eV on a centre and 1 point on a share nine times in ten, but another choice of orbitals often changes a share by 10 to 60% of itself, and typically moves a centre by 0.1 eV, or by 0.3 for an early metal's d and 0.7 for a metal's p."}, "notes": ["Our DFT code projects the states on free atoms' orbitals, made orthogonal by Löwdin's method, and our own script averages over energy, so counts and shares are approximate.", "A shell's centre is the mean energy of the middle 80% of its filled states, over all its element's atoms, and its marks are the means around their 10% and 90% points. Its count includes its share of the bonds, so a formally empty shell has one too.", "Energies are from the Fermi level, and states are counted down to −17 eV. A shell may have gaps between its marks, so its centre is a mean and needn't be a level. Weight in a distant band can pull a mark far out, and the centre too.", "Densities of states are of both spins, and are converged to about 5%, except beside narrow peaks and in dips. Those at the Fermi level are averaged over about 0.1 eV, so beside a steep edge they take in its tail.", "The rest of the states lies in shells that aren't named, such as most elements' outer s, or in no orbital, as between the atoms. Most metals' empty p shells aren't projected on, so their neighbours' counts and shares take in part of that weight.", "These states are calculated without spin–orbit coupling, which would split Sn 5p and Ta 5d."], "structure": {"cell": {"a": 3.986, "c": 14.712}, "sites": [["Ti", "4e", 0, 0, 0.1612], ["Ta", "4c", 0, 0.5, 0], ["Sn", "4e", 0, 0, 0.3522]], "relaxed_in": "r²SCAN", "starting_structure": "a calculated one from the Alexandria database"}, "values": {"filled_shells": {"Ti 3d": {"electrons_per_atom": 2.9, "centre_eV": -1.38, "lower_mark_eV": -4.0, "upper_mark_eV": -0.2}, "Ta 5d": {"electrons_per_atom": 4.1, "centre_eV": -1.95, "lower_mark_eV": -4.7, "upper_mark_eV": -0.4}, "Sn 5s": {"electrons_per_atom": 1.4, "centre_eV": -8.01, "lower_mark_eV": -9.3, "upper_mark_eV": -4.5}, "Sn 5p": {"electrons_per_atom": 3.1, "centre_eV": -2.91, "lower_mark_eV": -5.1, "upper_mark_eV": -1.3}}, "states_at_the_fermi_level_per_eV_per_atom": 0.51, "mean_states_per_eV_per_atom_in_ranges_from_the_fermi_level": {"−1.5 to 0 eV": 0.84, "−0.3 to 0 eV": 0.8, "0 to 0.3 eV": 0.4, "0 to 1.5 eV": 0.85}, "shares_at_the_fermi_level_percent": {"Ti 3d": 58, "Ta 5d": 29, "Sn 5p": 9, "the rest": 5}, "states_at_the_fermi_level_per_eV_per_atom_of_its_element": {"Ti 3d": 0.88, "Ta 5d": 0.44, "Sn 5s": 0.005, "Sn 5p": 0.14}}, "ground_state": {"method": "r²SCAN", "program": "our DFT code", "energy_above_hull_meV_per_atom": 44, "magnetic_order": "none"}, "notes_on_the_results": {"notes": ["Within 1.5 eV of the Fermi level the density of states, per eV and atom and averaged over about 0.1 eV, is highest (1.42) at +1.45 eV. Within 1.5 eV of the Fermi level it is lowest (0.38) at +0.15 eV."]}, "run_times": {"this_property": ["Our DFT code, r²SCAN single point with density of states (6 atoms, 9×9×9 k-mesh, 17×17×17 k-mesh for the density of states): 18 s on 16 vCPUs (AMD EPYC)."]}}